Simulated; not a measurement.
{"formula": "AgInW2O8", "space_group": "P2/c", "property": "point defect", "of": {"defect": "Mg on In's site"}, "method": {"name": "r²SCAN supercell at one k-point, searched from several starting structures in PBEsol, relaxed in VASP, given its energies by single points in our DFT code, corrected for its size, and set against HSE06's band edges", "program": "VASP 6.6.1 for the supercells' structures, with our DFT code for their energies, our DFT code for the band edges and the permittivity, and pydefect 0.10.1 for the correction", "known_error": "Twenty-four acceptors' levels were 0.26 eV from measured ones on average, and mostly too deep, and localised holes were up to 0.8 eV too deep; formation energies were 0.5 eV off for Schottky and Frenkel pairs, nearly all in halides, and a like calculation of neutral oxygen vacancies was 0.8 eV off. All those tests but the oxygen vacancies' had VASP's energies for the supercells, and not our DFT code's. The cells weren't relaxed again in our DFT code, which would usually change the energies only slightly. A capture's relaxation and emission peak are more sensitive to that."}, "notes": ["Charges from +1 to −1 were calculated, in a supercell of 96 atoms whose images lie 11.6 Å apart. There, at one mean-value k-point, away from Γ, VASP relaxed eight defect structures with PBEsol, and then, with r²SCAN, the best at each charge that the defect held. A relaxation stops, often at its first step in the second functional, once it is predicted to gain under 4 meV more in the first or 8 meV in the second, and that gain is counted. One that runs out of steps may have up to 50 meV left. The size correction (after Kumagai and Oba) uses a static permittivity of 11.0 to 17.4 by axis.", "Only the nearest neighbours are listed, so longer bonds may be left out. In such a compound of W, HSE06's gap may be too wide as well as too narrow, and the levels' depths err with it. The edges' error also passes into the formation energies of charged states, and of those with a shallow or localised carrier.", "The remaining notes are on the crystal's structure and ground state.", "r²SCAN puts Cu's and Ag's filled d levels too high, so such a compound's gap is typically 0.8 to 1.5 eV too narrow, and can close."], "caution": "Some of these results are doubtful; see the notes after them.", "structure": {"cell": {"a": 10.271, "b": 5.84, "c": 5.039, "beta": 90.84}, "sites": [["Ag", "2e", 0, 0.186, 0.25], ["In", "2f", 0.5, 0.1858, 0.25], ["W", "4g", 0.2597, 0.3223, 0.7549], ["O", "4g", 0.1476, 0.1319, 0.6197], ["O", "4g", 0.1714, 0.4051, 0.0622], ["O", "4g", 0.369, 0.3961, 0.4514], ["O", "4g", 0.3847, 0.1234, 0.8963]], "relaxed_in": "r²SCAN", "starting_structure": "a calculated one from the Materials Project"}, "values": {"host_band_gap_eV": 3.52, "stable_charges": [0, -1], "further_charges_may_be_stable": true, "transition_levels": [{"charges": "0/-1", "above_valence_band_eV": 0.67, "below_conduction_band_eV": 2.85, "kind": "hole localised at the defect"}], "formation_energy_with_fermi_level_at_valence_band_top_eV": {"0": 1.42, "-1": 2.08}, "formation_energy_with_fermi_level_in_mid_gap_eV": 0.32, "growth_for_these_energies": {"favours_the_defect": "most", "chemical_potentials_from_elements_at_0_K_eV": {"Mg": -5.58, "In": -3.06}, "in_equilibrium_with": ["elemental Ag", "O₂ gas at 1000 K and 1 bar", "solid WO₃ from the Materials Project", "solid MgWO₄ from the Materials Project"]}, "unpaired_electrons": {"0": 1, "-1": 0}, "capture_of_a_carrier": {"charge_before": 0, "captures": "electron", "zero_phonon_line_eV": 2.85, "relaxation_energy_eV": 0.59, "mean_phonon_energy_meV": 64, "huang_rhys_factor": 9.2, "classical_barrier_to_nonradiative_capture_eV": 2.18, "emission_peak_if_radiative_eV": 2.26, "emission_width_at_300_K_eV": 0.5}}, "ground_state": {"method": "r²SCAN", "program": "our DFT code", "energy_above_hull_meV_per_atom": 0, "magnetic_order": "none"}, "notes_on_the_results": {"notes": ["Aligned by the mean electrostatic potential, HSE06's valence-band top lies 0.81 eV below r²SCAN's, and its conduction-band bottom 0.39 eV above r²SCAN's, whose gap is 2.32 eV with the supercell's settings. These values leave out spin–orbit coupling, which narrows the ground state's gap by 0.08 eV. Unless it is said below, a deep level stays put while those edges move, so its depth changes by that edge's shift.", "The formation energies and levels are from single points in our DFT code with r²SCAN, at the same k-point, on the structures that VASP relaxed: the perfect cell's and the defect's at a charge of −1, and also as the trapped hole distorts it. The elements' energies are our DFT code's too, as the chemical potentials are. The structures, the spins, the orbitals that decide which states count and the relaxation that follows a capture are VASP's. So are r²SCAN's own gap and band edges above, and the energy by which the perfect crystal traps a carrier, which therefore compares only roughly with the energies here.", "At the level (0/−1) the hole is localised on a single Ag (one with 6 O neighbours). Its energy is taken from the orbital that it empties, in the distorted cell with that orbital filled, since r²SCAN would spread it out, and moves with the valence-band top from r²SCAN to HSE06. It isn't known whether the defect can turn positive, since no starting structure put a second hole into the first one's distortion.", "At a charge of −1, it has 6 O at 2.06 to 2.27 Å, where In had 6 O at 2.09 to 2.29 Å. At a charge of 0 the defect has the localised hole. 64% of its orbital is on one Ag. The Ag's 6 bonds to O, of 2.38 to 2.49 Å, change by between −0.18 and +0.07 Å.", "At a charge of 0 the defect can capture an electron from the conduction-band bottom, which frees 2.85 eV. The atoms then move, by 2.6 amu^½ Å in mass-weighted distance, and give 0.59 eV to phonons, so the emission peaks at 2.26 eV. Of that relaxation, 0.21 eV is the correction for the cell's size, mostly for the ions' polarisation beyond it. The motion and its forces are only those within the cell. By the forces that set off that motion, the phonons' mean energy is 64 meV, and so the Huang–Rhys factor is 9.2. That makes the band 0.45 eV wide at half its height in the cold, and 0.50 eV at 300 K. The two states' parabolas cross 2.2 eV up, which is the classical barrier to capture without light. Any error in HSE06's gap passes into these energies. Stiff modes rule the phonons' mean energy, so the Huang–Rhys factor is a lower bound. The electron is taken from its band's edge, though by this method it first traps itself in this crystal, by 0.41 eV, which would lower the zero-phonon line by as much. In our tests in GaN, this method's emission peaks were 0.15 to 0.9 eV too low.", "By this method a hole also traps itself in the perfect crystal, by 0.45 eV, so no more than the rest of its depth binds it to the defect.", "O₂ is taken as no richer than at 1000 K and 1 bar, and all else is at 0 K. With the Fermi level less than 1.44 eV below the conduction-band bottom its energy is below zero, so it would form until it had pushed the Fermi level back.", "Another form of this crystal is 3 meV per atom lower, so this one may be unstable to a distortion that this supercell can't hold."]}, "run_times": {"this_property": ["Our DFT code, r²SCAN single point (24 atoms, 36 k-points): 15 s on 4 vCPUs (AMD EPYC).", "Our DFT code, HSE06 single point with band energies (24 atoms, 36 k-points, bands at 6 k-points): 3.8 min on 16 vCPUs (AMD EPYC).", "Our DFT code, r²SCAN single point with band energies (24 atoms, 64 k-points, bands at 4 k-points): 21 s on 4 vCPUs (AMD EPYC).", "Our DFT code, r²SCAN DFPT Γ-point phonons, permittivity and Born charges with their ground state (24 atoms, 48 k-points, further k-points of its own for the field's response): 87 s on 16 vCPUs (AMD EPYC).", "pydefect, finite-size charge corrections, 14 runs: 2 to 3 s each on 4 vCPUs, summing to 35 s.", "Our DFT code, r²SCAN single point, 3 runs (96 atoms, 1 k-point): from 81 s to 93 s (charged cell) on 4 vCPUs (Intel Xeon), summing to 4.3 min.", "Our DFT code, r²SCAN single point with band energies (24 atoms, 64 k-points, bands at 14 k-points): 38 s on 4 vCPUs (Intel Xeon).", "Its runs, timed or not, include those on the perfect crystal, and any on an element, but not those behind its hull of competing phases."]}}